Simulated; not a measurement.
{"series": "PtF4*, on the clean faces of conductors", "what_changes": "the face", "about": "These values are gathered from the members' own records, and the series may have further members that aren't given here. A pair of members is compared in the methods that have both. The methods disagree on it if two put it in opposite orders, each by more than any stated margin, and it's otherwise too close to tell if one is within that margin. Signs are counted likewise. A percentage is null where the mean size is within the margin. Agreement between methods doesn't show that they're right.", "quantities": [{"quantity": "the energy of PtF4(g) → PtF4*, in eV", "methods_and_checks": ["Plane-wave PAW DFT. rev-vdW-DF2 made the structures and vibrations, from starts that learned potentials proposed, and r²SCAN+rVV10, optB88-vdW and RPBE are single points on those structures. optB88-vdW is close kin to rev-vdW-DF2, so their agreement shows little, and RPBE has no dispersion, so it binds large fragments too weakly. A star marks what is adsorbed. Each fragment is alone in its cell on a clean face, where a film that grows is crowded and rough. Energies are electronic, with no zero-point energy unless they say so. Against 9 binding energies of H, O and small molecules on Ru, Rh and Ir, derived from measurements, the mean absolute error was 0.33 eV (29% of the mean size) in rev-vdW-DF2, 0.49 (43%) in r²SCAN+rVV10, 0.33 (29%) in optB88-vdW and 0.29 (25%) in RPBE. In rev-vdW-DF2, all of them were too strong. RPBE's error is mostly that of NH₃ and two alkanes, which it binds too weakly or not at all. In rev-vdW-DF2, 7 differences between them of over 0.2 eV (0.61 on average) were 25% off, and 100% had the right sign. So rev-vdW-DF2 missed our pass mark (0.2 eV and 25%, with differences under 50% off and 85% right in sign). Trends between faces are barely tested. No measured case had a halogen, a precursor or a large ligand, or was on Mo or a compound. In all 26 whole reactions that were checked against tabulated enthalpies (of metal halides, carbonyls and RuO₄), all four methods put the way from the gaseous precursor to the film too far uphill, by a mean 1.6 to 1.9 eV a molecule (47% to 57% of the mean size). Their spread doesn't show this error, and how it's shared among the steps is unknown."], "members": [{"member": "Pt(111)", "rev-vdW-DF2": -2.74, "r²SCAN+rVV10": -3.36, "optB88-vdW": -2.87, "RPBE": -1.48}, {"member": "PtSi(011)", "rev-vdW-DF2": -5.53, "r²SCAN+rVV10": -6.19, "optB88-vdW": -5.65, "RPBE": -4.48}], "agreement": {"margin": 0.05, "all methods but RPBE": {"on_each_member's_sign": {"agree": 2, "disagree": 0}, "on_each_pair's_order": {"agree": 1, "disagree": 0}}, "all methods": {"on_each_member's_sign": {"agree": 2, "disagree": 0}, "on_each_pair's_order": {"agree": 1, "disagree": 0}}, "r²SCAN+rVV10 against rev-vdW-DF2": {"on_each_member's_sign": {"agree": 2, "disagree": 0}, "on_each_pair's_order": {"agree": 1, "disagree": 0}, "mean_difference": -0.64, "mean_absolute_difference_as_percent_of_the_mean_size": 15.5, "mean_absolute_difference_in_changes_between_members_as_percent_of_their_mean_size": 1.4}, "optB88-vdW against rev-vdW-DF2": {"on_each_member's_sign": {"agree": 2, "disagree": 0}, "on_each_pair's_order": {"agree": 1, "disagree": 0}, "mean_difference": -0.125, "mean_absolute_difference_as_percent_of_the_mean_size": 3.0, "mean_absolute_difference_in_changes_between_members_as_percent_of_their_mean_size": 0.4}, "RPBE against rev-vdW-DF2": {"on_each_member's_sign": {"agree": 2, "disagree": 0}, "on_each_pair's_order": {"agree": 1, "disagree": 0}, "mean_difference": 1.16, "mean_absolute_difference_as_percent_of_the_mean_size": 27.9, "mean_absolute_difference_in_changes_between_members_as_percent_of_their_mean_size": 7.5}}}]}